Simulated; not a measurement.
{"formula": "HfNiPd", "space_group": "Amm2", "property": "orbital make-up of the electronic states", "method": {"name": "r²SCAN, with Löwdin's projections of the states", "program": "our DFT code", "known_error": "In our tests on 61 crystals, our DFT code and VASP agreed within 0.05 eV on a centre and 1 point on a share nine times in ten, but another choice of orbitals often changes a share by 10 to 60% of itself, and typically moves a centre by 0.1 eV, or by 0.3 for an early metal's d and 0.7 for a metal's p."}, "notes": ["Our DFT code projects the states on free atoms' orbitals, made orthogonal by Löwdin's method, and our own script averages over energy, so counts and shares are approximate.", "A shell's centre is the mean energy of the middle 80% of its filled states, over all its element's atoms, and its marks are the means around their 10% and 90% points. Its count includes its share of the bonds, so a formally empty shell has one too.", "Energies are from the Fermi level, and states are counted down to −12 eV, or −17 for Hf 5d. A shell may have gaps between its marks, so its centre is a mean and needn't be a level. Weight in a distant band can pull a mark far out, and the centre too.", "Densities of states are of both spins, and are converged to about 5%, except beside narrow peaks and in dips. Those at the Fermi level are averaged over about 0.1 eV, so beside a steep edge they take in its tail.", "The rest of the states lies in shells that aren't named, such as most elements' outer s, or in no orbital, as between the atoms. Most metals' empty p shells aren't projected on, so their neighbours' counts and shares take in part of that weight.", "These states are calculated without spin–orbit coupling, which would split Hf 5d."], "values": {"filled_shells": {"Hf 5d": {"electrons_per_atom": 3.0, "centre_eV": -2.93, "lower_mark_eV": -5.3, "upper_mark_eV": -0.6}, "Ni 3d": {"electrons_per_atom": 8.9, "centre_eV": -1.81, "lower_mark_eV": -3.3, "upper_mark_eV": -1.0}, "Pd 4d": {"electrons_per_atom": 9.2, "centre_eV": -3.99, "lower_mark_eV": -5.2, "upper_mark_eV": -2.0}}, "states_at_the_fermi_level_per_eV_per_atom": 0.43, "mean_states_per_eV_per_atom_in_ranges_from_the_fermi_level": {"−1.5 to 0 eV": 1.07, "−0.3 to 0 eV": 0.35, "0 to 0.3 eV": 0.52, "0 to 1.5 eV": 0.59}, "shares_at_the_fermi_level_percent": {"Hf 5d": 47, "Ni 3d": 22, "Pd 4d": 10, "the rest": 21}, "states_at_the_fermi_level_per_eV_per_atom_of_its_element": {"Hf 5d": 0.61, "Ni 3d": 0.28, "Pd 4d": 0.13}}, "structure": {"cell": {"a": 4.077, "b": 3.559, "c": 12.664}, "sites": [["Hf", "2a", 0, 0, 0], ["Hf", "2b", 0.5, 0, 0.2011], ["Ni", "2a", 0, 0, 0.3479], ["Ni", "2b", 0.5, 0, 0.5313], ["Pd", "2a", 0, 0, 0.6787], ["Pd", "2b", 0.5, 0, 0.8601]], "relaxed_in": "r²SCAN", "starting_structure": "a calculated one from the Alexandria database"}, "ground_state": {"method": "r²SCAN", "program": "our DFT code", "energy_above_hull_meV_per_atom": 96, "magnetic_order": "none"}, "notes_on_the_results": {"notes": ["Within 1.5 eV of the Fermi level the density of states, per eV and atom and averaged over about 0.1 eV, is highest (2.59) at the lower end of that range. Within 1.5 eV of the Fermi level it is lowest (0.34) at −0.10 eV."]}, "run_times": {"this_property": ["Our DFT code, r²SCAN single point with density of states (6 atoms, 900 k-points, 5,776-point k-mesh for the density of states): 67 s on 16 vCPUs (Intel Xeon)."]}}